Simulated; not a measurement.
{"formula": "Tl2HgSnS4", "space_group": "I-42m", "property": "refractive index and optical absorption", "method": {"name": "r²SCAN+rVV10 by independent particles, moved to HSE06's gap, without excitons, local fields, phonons or spin–orbit coupling", "program": "dft", "known_error": "In our tests on 54 crystals with direct gaps over 1.2 eV, it missed the refractive index measured below the gap by 3% on average, while Abbe numbers were about a quarter too high, and absorption near the edge was often only half the measured."}, "notes": ["If p, d or f levels of Tl and Hg form a band edge, spin–orbit coupling mixes them, which can brighten a weak or forbidden transition, though not one that parity forbids, and can shrink the spread between polarisations.", "The onsets share the error of HSE06's gap. In our tests on 56 compounds of Tl, Pb or Bi, HSE06 without spin–orbit coupling missed the measured gap by 0.5 eV on average, and was usually too wide.", "Coordinates of k are in the reciprocal axes of the conventional cell.", "The remaining notes are on the crystal's structure and ground state.", "The gap in r²SCAN+rVV10 is typically 20 to 30% too narrow, by our tests.", "With spin–orbit coupling a gap in r²SCAN+rVV10 is usually too narrow, so it needn't be nearer the real one than the gap without."], "caution": "Some of these results are doubtful; see the notes after them.", "structure": {"cell": {"a": 7.768, "c": 6.754}, "sites": [["Tl", "4c", 0, 0.5, 0], ["Hg", "2a", 0, 0, 0], ["Sn", "2b", 0, 0, 0.5], ["S", "8i", 0.1694, 0.1694, 0.2716]], "relaxed_in": "r²SCAN+rVV10", "starting_structure": "a calculated one, made by putting other elements into a structure from the Materials Project or the Crystallography Open Database and relaxing it with the learned potential PET-OMat"}, "values": {"refractive_index_at_long_wavelengths": 2.8, "electronic_permittivity": 7.81, "refractive_index_at_589_nm": 3.15, "refractive_index_at_589_nm_by_polarisation": {"across c": 3.11, "along c": 3.24}, "birefringence_at_long_wavelengths": 0.183, "birefringence_at_589_nm": 0.131, "abbe_number": null, "onset_of_direct_absorption_at_1_per_μm_eV": 2.35, "onset_above_band_gap_eV": 0.86, "onset_of_direct_absorption_at_10_per_μm_eV": 2.73, "direct_absorption_at_589_nm_per_μm": 0.11, "efficiency_of_an_ideal_solar_cell_0.5_μm_thick_by_direct_absorption_percent": 9.8}, "ground_state": {"method": "r²SCAN+rVV10", "program": "dft", "energy_above_hull_meV_per_atom": 15, "magnetic_order": "none"}, "notes_on_the_results": {"notes": ["Every transition is moved up by 0.27 eV, which makes the least direct gap 1.50 eV, as in HSE06. That is also its band gap.", "The transition across r²SCAN+rVV10's least direct gap, at the zone-boundary point k = (1, 0, 0), is forbidden or nearly so: its Kane energy 2|p|²/m is under 0.01 eV. The first transition at that point whose mean Kane energy is 1 eV or more lies 1.21 eV higher.", "Direct absorption that is under 1 per μm, but can still matter in a thick piece, begins at the least direct gap of 1.50 eV.", "Some polarisation reaches 1 per μm at 2.34 eV, and at 2.70 eV all of them do, a spread of 0.36 eV. By axis, it is first reached at 2.34 eV across c and 2.70 eV along c.", "Up to 8 eV, the mean ε₂, smoothed by 0.1 eV, has peaks of 11 at 3.8 eV and 12 at 5.6 eV.", "Light of 589 nm lies above the direct gap, so the index there is the real part of a complex one, which we haven't tested and which can change fast with the wavelength. The mean index rises by 0.4674 from 656 to 486 nm, for an Abbe number of 4.6, which doesn't count, since the crystal absorbs at or near those wavelengths.", "Sunlight (AM1.5G) offers 29.1 mA/cm² above the band gap of 1.50 eV, of which a film 500 nm thick on a mirror, with no reflection at its front, absorbs 9.1. With only the radiative loss of a perfect absorber with that gap, a film's efficiency would be 9.8%.", "Spin–orbit coupling, which is left out, narrows the least direct gap by 0.23 eV, and may move the onsets by as much. The absorption at 589 nm could then be much stronger."]}, "run_times": {"this_property": ["HSE06 single point with band energies (8 atoms, 5×5×5 k-mesh, bands at 3 k-points): 21 s on 16 vCPUs (AMD EPYC 9R45).", "r²SCAN+rVV10 single point with independent-particle optics (8 atoms, 5×5×5 k-mesh, 80 bands, k·p interpolation between the k-points): 46 s on 4 vCPUs (Intel Xeon).", "r²SCAN+rVV10 single point with independent-particle optics (8 atoms, 5×5×5 k-mesh, 1 k-point for the optics, 13 empty bands): 19 s on 4 vCPUs (Intel Xeon).", "Together these used 9.9 vCPU-minutes."]}}